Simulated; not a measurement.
{"formula": "Pa2NHTe2", "space_group": "Ibam", "property": "magnetic ground state among collinear orders", "method": {"name": "r²SCAN", "program": "dft", "known_error": "On compounds of Ce, Yb and the actinides in our tests, it told rightly whether a magnet has a net moment or is an antiferromagnet in 29 of 41, and gave moments to 30 of 43 that have no magnetic order. Its competing phases and elements may have used any of our builds. Put on one zero, their energies agreed within 0.13 meV per atom in nine of ten, but about one magnetic run in fifty ended in another state."}, "notes": ["The moments are spins alone, and a site's is that within a sphere whose radius is about 0.4 of its atom's shortest bond.", "The values with spin–orbit coupling rest on a further run, with no atom moved and the spins started along c. All the others leave it out.", "The polarisation is averaged over about 0.1 eV.", "Few compounds of Pa have been made, so a missing competing phase is likelier than usual.", "A partly filled 5f shell has several states in r²SCAN, and a calculation can end in one that is up to 0.1 eV per atom above the lowest, with another gap and another ranking of the magnetic orders. In our tests, r²SCAN's volumes for metals with moments on uranium, plutonium or americium ran from 6% too small to 15% too large.", "r²SCAN can give a metal moments that are too large, or that the real one lacks, and can choose the wrong order."], "caution": "Some of these results are doubtful; see the notes after them.", "values": {"magnetic_order": "ferromagnetic", "kind_of_order_is_decided_in_this_method": false, "net_moment_μB_per_formula_unit": 2.0, "magnetisation_T": 0.19, "site_moments_μB": {"Pa": 0.69, "N": -0.06, "H": 0.04, "Te": -0.05}, "spin_polarisation_at_fermi_level_percent": 99, "whole_band_gap_of_the_insulating_spin_eV": 1.12, "with_spin_orbit": {"sizes_of_spin_moments_μB": {"Pa": 0.6}, "net_spin_moment_μB_per_formula_unit": 1.82}, "without_it_on_the_same_k_points": {"sizes_of_spin_moments_μB": {"Pa": 0.69}, "net_spin_moment_μB_per_formula_unit": 2.0}, "list_of_orders": [{"order": "parallel spins", "energy_meV_per_magnetic_atom": 0}, {"order": "spins opposed in none of the Pa–Pa pairs at 3.58 Å, none at 3.75 Å, all at 5.78 Å and all at 7.37 Å", "energy_meV_per_magnetic_atom": 4.0}, {"order": "spins opposed in all of the Pa–Pa pairs at 3.58 Å, none at 3.75 Å, half at 5.78 Å and half at 7.37 Å", "energy_meV_per_magnetic_atom": 10.0}, {"order": "spins opposed in 1/4 of the Pa–Pa pairs at 3.58 Å, 1/4 at 3.75 Å, 3/4 at 5.78 Å and all at 7.37 Å", "energy_meV_per_magnetic_atom": 20}]}, "structure": {"cell": {"a": 5.81, "b": 14.732, "c": 5.809}, "sites": [["Pa", "8j", 0.2311, 0.0805, 0], ["N", "4a", 0, 0, 0.25], ["H", "4b", 0.5, 0, 0.25], ["Te", "8j", 0.2326, 0.3258, 0]], "relaxed_in": "r²SCAN", "starting_structure": "a calculated one from the Alexandria database"}, "ground_state": {"method": "r²SCAN", "program": "dft", "energy_above_hull_meV_per_atom": 39}, "notes_on_the_results": {"notes": ["By their coarse meshes of k-points, the list's energies can be several meV off.", "The moments on protactinium are the spins alone, without the orbital moment, which opposes the spin and is usually as large or larger. The real moments on protactinium, and their order, may be quite different, and in many such metals they vanish.", "The magnetic order is undecided, since the lowest states are too close to rank with confidence. One of them has opposed spins and no net moment, and the values are for another. The pairs that Te bridges at over 140° are Pa–Te–Pa at 7.37 Å (177°).", "This is the lowest state found from 16 collinear starts. The list's distances and energies, per Pa, are from rougher runs with fewer k-points, on the structure relaxed from parallel spins. With the full k-points, and relaxed only where that promised a gain, the best other state lies 3.8 meV per Pa higher. The list leaves out further states, from +25 up.", "It is a half-metal, with its gap in the minority spin. DFT can miss strong correlation in the 5f bands of protactinium, so the real states at the Fermi level may be quite different.", "Spin–orbit coupling takes the ground state's density of states at the Fermi level from 0.49 to 0.75 per eV per atom. So large a change may come from a sharp peak, and is then unreliable."]}}